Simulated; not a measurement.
{"formula": "Ca2Ir3PtGe4", "space_group": "P-4m2", "property": "Bader charges", "method": {"name": "r²SCAN, with Bader's analysis of the density", "program": "our DFT code", "known_error": "In our tests on over 100 crystals, our DFT code's and VASP's mean charges of an element differed by 0.01 e in the median, and by about 0.3 e at most, in perchlorates, where our DFT code's match a calculation with all the electrons."}, "notes": ["Sites are numbered by element in the order of the structure's list, and are given only where an element's atoms differ by 0.05 e or more.", "A Bader charge is not an oxidation state: in a salt it's usually smaller, and in an alloy it also counts how the atoms share the space.", "Our own script averages the atoms' charges, and gives any maximum of the density on a bond between two like atoms of a non-metal or metalloid to those atoms.", "Electrons between the atoms, as in an electride, count as an atom's unless the density has a maximum there.", "The values leave out spin–orbit coupling."], "structure": {"cell": {"a": 4.174, "c": 10.369}, "sites": [["Ca", "2g", 0, 0.5, 0.2534], ["Ir", "1a", 0, 0, 0], ["Ir", "2g", 0, 0.5, 0.6289], ["Pt", "1b", 0.5, 0.5, 0], ["Ge", "1c", 0.5, 0.5, 0.5], ["Ge", "1d", 0, 0, 0.5], ["Ge", "2g", 0, 0.5, 0.8645]], "relaxed_in": "r²SCAN", "starting_structure": "a calculated one from the Alexandria database"}, "values": {"mean_charges_e": {"Ca": 1.44, "Ir": -1.15, "Pt": -0.84, "Ge": 0.35}, "charges_of_unlike_sites_e": {"Ir1": -0.78, "Ir2": -1.34, "Ge1": 0.41, "Ge2": 0.41, "Ge3": 0.29}, "mean_basin_volumes_Å3": {"Ca": 13.1, "Ir": 23.8, "Pt": 21.9, "Ge": 15.3}}, "ground_state": {"method": "r²SCAN", "program": "our DFT code", "energy_above_hull_meV_per_atom": 58, "magnetic_order": "none"}, "run_times": {"this_property": ["Our DFT code, r²SCAN single point with Bader charges (10 atoms, 486 k-points): 49 s on 4 vCPUs (AMD EPYC)."]}}